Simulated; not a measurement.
{"formula": "CsCu2Br3", "space_group": "Cmcm", "property": "Seebeck coefficient against doping and temperature", "of": {"carriers": "electrons"}, "method": {"name": "Boltzmann equation at a constant relaxation time, on HSE06's bands with spin–orbit coupling, as our own script fitted them to its levels and r²SCAN's", "program": "The DFT code and BoltzTraP2 26.3.1", "known_error": "In our only tests with gaps over 1 eV in r²SCAN, on three oxides and TiCoSb, whose gaps reach 2.2 eV, it fell short of all 14 measured coefficients, typically by a third."}, "notes": ["BoltzTraP2 interpolated the bands from 81 k-points that symmetry leaves distinct, and misses further points near the edges by about 1 meV.", "Each mass is that of one parabolic band with as many electrons and the same conductivity or Seebeck coefficient.", "The values without an axis are for grains of all orientations side by side.", "While one sign of carrier conducts, the coefficient depends on how the relaxation time changes with energy, and not on its length. The second set of values has scattering in proportion to the density of states, which in doped crystals missed measurements by more, nearly always falling short, and sometimes had the wrong sign.", "The highest power factor is sought among the dopings of 10¹⁷ to 10²¹ per cm³ that give the coefficient the carriers' own sign, and leave the Fermi level within 0.5 eV of the gap.", "Doping only moves the Fermi level in the static crystal's bands, which is crude at 10²¹ per cm³. Phonon drag and polarons are left out, and whether the crystal can be so doped or so heated isn't calculated.", "The remaining notes are on the crystal's structure and ground state.", "r²SCAN binds monovalent Cu in halides too weakly against divalent Cu and the metal, by 0.3 to 0.5 eV for each Cu atom in our tests against measurement. So it makes the real CuCl, CuBr and CuI unstable, and halides with less Cu too stable.", "r²SCAN+rVV10 puts Cu's and Ag's filled d levels too high, so such a compound's gap is typically 1 to 2 eV too narrow, and can close."], "caution": "Some of these results are doubtful; see the notes after them.", "structure": {"cell": {"a": 9.556, "b": 12.222, "c": 5.733}, "sites": [["Cs", "4c", 0, 0.1679, 0.25], ["Cu", "8e", 0.365, 0, 0], ["Br", "4c", 0, 0.6316, 0.25], ["Br", "8g", 0.2201, 0.8839, 0.25]], "relaxed_in": "r²SCAN+rVV10", "starting_structure": "a measured one from the Crystallography Open Database"}, "values": {"net_doping_per_cm3": [1e+18, 1e+19, 1e+20, 1e+21], "seebeck_coefficient_microvolt_per_K": {"300 K": [-352, -168, -48, null], "600 K": [-443, -250, -92, null], "900 K": [-498, -302, -129, null]}, "seebeck_coefficient_with_scattering_by_density_of_states_microvolt_per_K": {"300 K": [-302, -126, -25, null], "600 K": [-391, -201, -54, null], "900 K": [-443, -248, -81, null]}, "seebeck_coefficient_by_axis_microvolt_per_K": {"a": {"300 K": [-352, -168, -48, null], "600 K": [-443, -250, -92, null], "900 K": [-497, -302, -128, null]}, "b": {"300 K": [-352, -168, -48, null], "600 K": [-444, -251, -92, null], "900 K": [-498, -303, -129, null]}, "c": {"300 K": [-352, -168, -48, null], "600 K": [-443, -250, -92, null], "900 K": [-498, -302, -128, null]}}, "conductivity_over_relaxation_time_1e18_per_ohm_m_s": {"300 K": [0.082, 0.81, 7.2, null], "600 K": [0.078, 0.77, 7.0, null], "900 K": [0.074, 0.73, 6.7, null]}, "conductivity_over_relaxation_time_by_axis_1e18_per_ohm_m_s": {"a": {"300 K": [0.085, 0.83, 7.4, null], "600 K": [0.08, 0.79, 7.2, null], "900 K": [0.076, 0.75, 6.9, null]}, "b": {"300 K": [0.085, 0.84, 7.6, null], "600 K": [0.081, 0.81, 7.4, null], "900 K": [0.077, 0.77, 7.1, null]}, "c": {"300 K": [0.076, 0.75, 6.7, null], "600 K": [0.072, 0.71, 6.5, null], "900 K": [0.068, 0.68, 6.2, null]}}, "fermi_level_above_the_conduction_band_bottom_eV": {"300 K": [-0.04, 0.04, 0.22, null], "600 K": [-0.14, -0.01, 0.21, null], "900 K": [-0.26, -0.07, 0.18, null]}, "conductivity_mass_in_electron_masses": {"300 K": [0.34, 0.35, 0.39, null], "600 K": [0.36, 0.37, 0.4, null], "900 K": [0.38, 0.39, 0.42, null]}, "seebeck_mass_in_electron_masses": {"300 K": [0.33, 0.34, 0.35, null], "600 K": [0.34, 0.34, 0.35, null], "900 K": [0.34, 0.35, 0.35, null]}, "highest_power_factor_over_relaxation_time_1e10_W_per_m_K2_s": {"300 K": 2.3, "600 K": 6.4, "900 K": 11}, "doping_at_that_power_factor_per_cm3": {"300 K": 2e+19, "600 K": 5e+19, "900 K": 8e+19}, "seebeck_coefficient_at_that_power_factor_microvolt_per_K": {"300 K": -131, "600 K": -136, "900 K": -141}, "gap_of_these_bands_eV": 3.06}, "ground_state": {"method": "r²SCAN+rVV10", "program": "dft", "energy_above_hull_meV_per_atom": 1, "magnetic_order": "none"}, "notes_on_the_results": {"notes": ["The bands are r²SCAN's, corrected by a fit to HSE06's own levels at 38 k-points. Near the edges the fit misses a point that is left out of it by about 7 meV, on average.", "The bands have a gap of 3.06 eV, against a gap of 1.92 eV in r²SCAN with spin–orbit coupling.", "Within 0.3 eV of their bottom, the conduction bands have minima at Γ (one valley).", "A null Seebeck coefficient at one doping is where the Fermi level would lie over 0.5 eV beyond the gap, which wasn't calculated.", "The remaining notes are on the crystal's structure and ground state.", "Its volume ends 5% smaller than in the measured structure from which it began, which is beyond the usual error."]}, "run_times": {"this_property": ["r²SCAN single point, 2 runs (12 atoms): 6 s (32 k-points) and 18 s (120 k-points) on 4 vCPUs (Intel Xeon 6975P-C).", "r²SCAN single point with band energies, 2 runs (12 atoms, 32 k-points): 9 s (bands at 4 k-points) and 12 s (bands at 55 k-points) on 4 vCPUs (Intel Xeon 6975P-C).", "r²SCAN+SOC single point with band energies, 5 runs (12 atoms, 32 k-points): from 9 s (bands at 8 k-points) to 29 s (bands at 45 k-points) on 16 vCPUs, summing to 92 s.", "Gaussian-process model of a hybrid's correction to the bands, 3 runs: 1 to 2 s each on 4 vCPUs (Intel Xeon), summing to 4 s.", "HSE06+SOC single point with band energies, 4 runs (12 atoms, 3×3×3 k-mesh, light settings): from 57 s (bands at 6 k-points) to 74 s (bands at 9 k-points) on 32 vCPUs (AMD EPYC), summing to 4.4 min.", "BoltzTraP2, band interpolation and Boltzmann transport (12 atoms, 11 bands, 81 irreducible k-points): 5 s on 4 vCPUs (Intel Xeon).", "BoltzTraP2, band interpolation and search for valleys (12 atoms, 11 bands, 81 irreducible k-points): 2 s on 4 vCPUs (Intel Xeon).", "Together these used 2.8 vCPU-hours."]}}